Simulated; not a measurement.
{"material": "amorphous SiO₂/largely crystalline HfO₂ with an oxide layer of 75% Ce and 25% Ga", "family": "dipole layers between amorphous silica and largely crystalline hafnia", "design": {"dopant": "Ce", "codopant": "Ga", "share": 25}, "added_cations_1e14_per_cm2": {"Ce": 5.44, "Ga": 1.81}, "method": "Learned potentials made this structure. NEP89 quenched the two films, and PET-MAD relaxed them, and then, with every mass set to 25 u, melted the middle of the stack at 5000 K, held it at 3200 K for 4.5 ps, cooled it to 1400 K in 9 ps and then to 100 K, and relaxed it. r²SCAN at 500 eV (PAW, Γ point, dipole correction) then relaxed it for up to 12 steps, towards 0.12 eV/Å. Atoms tagged 0 stayed where the potentials put them, and those tagged 2 moved as one body. The undoped stacks' and crystalline oxides' values were calculated beforehand in the DFT code, with the same PAW files. A threshold shift is the vacuum step of a blank, which is the same stack with a layer of HfO₂, less this stack's.", "check_against_measurements": "This method missed its check: for six elements, differences between mean shifts were 0.32 V off, where 0.25 was allowed and predicting no change gives 0.44. That supports a large change's direction, and not its size. The other quantities are unchecked. No measured shift was compared for Ce. No measured shift was compared for Ga.", "limits": "There is no silicon channel, gate metal or fixed charge, and the layer was put at the interface by hand. The potentials have no explicit long-range electrostatics. PET-MAD's energies favour large dipoles more than r²SCAN's do, so it probably exaggerates differences between layers. The slab's free faces can set its gap. The melt's height is fixed by an assumed volume for each oxide, which the added thickness mostly repeats.", "note": "This is one small glass. Its step scatters from glass to glass by 0.6 to 1.2 V, depending on the layer, so only the mean of many is a prediction. A state's shares are as the DFT code divides it among the atoms, and another division would give other shares.", "zero_of_the_shifts": "The blank only adds HfO₂ to HfO₂, which should shift nothing, yet its vacuum step lies 0.26 ± 0.05 V from that of the stack with no layer, for an unknown cause. So the zero of these shifts is unsure by about that much, and those from the blank were mostly more negative than the measured ones.", "threshold_shift_of_all_cells_V": {"mean": -0.463, "standard_error": 0.065, "cells": 123, "mean_from_the_stack_with_no_layer": -0.201}, "r2SCAN": {"vacuum_step_hafnia_less_silica_eV": -0.594, "slab_gap_eV": 0.597, "highest_filled_state_shares": {"O": 0.96, "Si": 0.0, "Hf": 0.04, "Ga": 0.0, "Ce": 0.0}, "lowest_empty_state_shares": {"O": 0.04, "Si": 0.0, "Hf": 0.0, "Ga": 0.0, "Ce": 0.96}, "threshold_shift_V": -0.154, "largest_force_left_eV_per_angstrom": 0.063, "dopants": {"Ce": {"effective_coordination_number": 4.24, "oxygen_bond_angstrom": 2.18, "share_of_its_oxygens_on_Si": 0.58, "share_of_its_oxygens_on_Hf": 0.38}, "Ga": {"effective_coordination_number": 4.51, "oxygen_bond_angstrom": 1.89, "share_of_its_oxygens_on_Si": 0.44, "share_of_its_oxygens_on_Hf": 0.44}}, "Si_O_Si_bridges": 39, "oxygens_on_one_Si": 18, "O_O_bonds": 0}, "structure_from_the_learned_potentials": {"cell_angstrom": [10.5, 10.5, 29.0], "elements": "O Si Si O Si Si O O O O O O O O Si Si O Si O O Si O Si O O O O O O O O O Si Si Si Si O Si O O O O O O O O O Si Si Si O O Si O Si Si Si O O Si O Si O O O O O O O O Si O O O O Hf O Hf Hf O O Hf O O Hf O O O O O O O O O Hf O O O O Hf Hf O Hf Hf Hf O O Hf O Hf O O Hf Hf Hf O Hf O Hf Hf O Hf O O O O O O O O O O O O Hf O O Hf O O Hf Hf O O Ga Ce O O O O O Ce O O O O O Ce O O O Ce Ga O O Ce Ce", "tags": "00111101010010011110101010000111100000111001111110000100010111100000100121211221211121122222111212121221122221222221121211111112212111122221121211111111111111111111111", "positions_angstrom": [[3.792, 8.636, 7.55], [7.759, 6.128, 5.817], [9.569, 1.27, 9.375], [0.573, 8.743, 20.194], [10.459, 8.802, 8.855], [5.005, 0.265, 11.081], [2.529, 9.743, 5.621], [4.13, 5.108, 9.754], [0.84, 8.974, 7.424], [9.633, 7.374, 8.881], [9.82, 1.981, 7.953], [0.315, 0.647, 5.933], [0.926, 8.734, 10.163], [5.934, 2.507, 5.527], [5.158, 8.145, 8.291], [7.198, 5.714, 15.448], [8.592, 0.58, 12.393], [3.174, 1.196, 8.989], [10.058, 2.626, 13.129], [5.305, 6.587, 7.909], [8.303, 8.576, 16.198], [7.894, 6.068, 7.428], [6.445, 5.351, 12.569], [7.062, 10.428, 5.481], [6.195, 3.107, 9.581], [6.581, 5.103, 5.369], [7.075, 1.338, 7.679], [5.059, 8.904, 5.244], [7.426, 7.683, 5.408], [5.184, 8.275, 9.866], [3.559, 7.552, 11.85], [6.202, 0.425, 9.996], [7.649, 3.654, 10.169], [0.003, 4.905, 5.956], [1.467, 10.311, 6.706], [2.9, 5.617, 5.75], [6.392, 8.9, 7.549], [5.436, 4.038, 5.834], [5.339, 9.446, 12.041], [5.637, 5.361, 15.866], [5.491, 8.315, 17.106], [0.161, 3.307, 5.803], [8.515, 2.015, 5.63], [5.05, 4.672, 12.986], [5.897, 10.186, 18.699], [1.791, 8.984, 14.201], [5.112, 1.537, 12.059], [10.052, 1.315, 12.201], [6.081, 1.609, 8.889], [7.073, 1.446, 6.06], [10.377, 5.223, 7.555], [4.625, 1.343, 8.258], [3.629, 8.592, 5.914], [7.252, 4.305, 11.599], [6.535, 8.962, 5.91], [9.963, 1.967, 6.333], [4.356, 5.309, 8.174], [0.662, 0.221, 12.696], [9.2, 5.596, 5.235], [3.773, 1.234, 15.262], [3.528, 0.082, 10.293], [5.065, 7.892, 11.429], [9.495, 10.15, 9.035], [1.372, 5.433, 5.282], [4.016, 4.548, 5.163], [2.956, 5.472, 7.376], [5.168, 4.098, 7.45], [2.117, 0.875, 7.779], [0.081, 1.429, 10.632], [3.246, 7.139, 5.342], [9.157, 5.873, 8.408], [0.847, 4.507, 15.283], [4.332, 7.442, 23.837], [3.17, 5.036, 17.474], [0.834, 10.256, 23.792], [4.258, 6.672, 16.932], [0.343, 1.211, 15.494], [0.834, 3.637, 22.302], [4.334, 8.888, 22.315], [0.185, 9.8, 17.61], [6.086, 5.052, 21.82], [2.48, 8.268, 19.53], [7.303, 2.264, 14.702], [4.319, 2.758, 15.601], [4.333, 3.636, 22.304], [2.545, 10.223, 18.91], [10.266, 7.117, 17.718], [6.086, 10.302, 21.83], [0.833, 5.002, 23.777], [7.831, 10.256, 23.791], [7.836, 5.003, 23.777], [2.584, 5.05, 21.821], [0.925, 3.545, 20.268], [5.06, 0.252, 15.182], [6.222, 3.159, 16.289], [7.831, 2.198, 23.833], [0.39, 1.055, 19.59], [7.831, 7.443, 23.836], [2.73, 0.583, 16.302], [6.082, 6.298, 23.407], [6.335, 1.579, 19.237], [4.331, 2.196, 23.835], [0.834, 8.89, 22.317], [2.536, 4.517, 19.304], [9.641, 2.797, 19.459], [2.584, 2.522, 22.02], [9.584, 7.775, 22.025], [7.833, 8.889, 22.316], [9.582, 10.302, 21.836], [6.244, 4.961, 19.705], [6.082, 7.775, 22.024], [2.583, 10.303, 21.833], [9.582, 6.297, 23.407], [9.582, 1.055, 23.416], [2.583, 6.298, 23.407], [8.317, 1.11, 19.434], [9.835, 6.358, 19.496], [0.833, 2.198, 23.832], [9.504, 9.929, 19.337], [6.083, 1.051, 23.414], [1.543, 6.303, 19.633], [2.662, 1.264, 20.072], [2.399, 2.497, 18.493], [4.305, 4.215, 20.196], [10.046, 2.422, 17.491], [8.153, 8.976, 17.773], [7.341, 9.664, 15.42], [9.582, 2.523, 22.022], [4.337, 10.254, 23.789], [4.373, 8.484, 20.197], [4.334, 5.002, 23.778], [2.435, 4.156, 12.705], [6.5, 1.406, 17.151], [5.217, 6.423, 18.757], [1.119, 1.044, 17.508], [9.584, 5.05, 21.82], [6.081, 2.523, 22.021], [7.832, 3.637, 22.303], [2.584, 7.776, 22.025], [7.673, 6.447, 19.547], [6.299, 8.239, 19.139], [2.583, 1.053, 23.415], [9.677, 4.671, 18.738], [0.833, 7.442, 23.836], [1.451, 0.306, 14.399], [0.965, 7.844, 16.206], [6.072, 3.526, 18.262], [7.931, 8.932, 20.241], [4.558, 1.533, 20.146], [8.592, 4.809, 9.506], [7.39, 5.669, 13.838], [2.917, 4.575, 14.726], [8.372, 2.202, 10.038], [7.702, 7.07, 16.056], [3.044, 6.589, 15.226], [7.714, 3.496, 20.204], [2.714, 7.853, 17.599], [6.881, 0.574, 13.624], [2.92, 1.334, 13.887], [2.772, 2.502, 9.8], [6.174, 6.808, 11.85], [3.848, 3.63, 11.323], [5.978, 10.1, 16.758], [9.679, 8.551, 15.356], [7.929, 4.399, 16.072], [1.98, 9.011, 11.972], [9.791, 3.118, 15.269]]}, "structure_after_r2SCAN": {"cell_angstrom": [10.5, 10.5, 29.0], "elements": "O Si Si O Si Si O O O O O O O O Si Si O Si O O Si O Si O O O O O O O O O Si Si Si Si O Si O O O O O O O O O Si Si Si O O Si O Si Si Si O O Si O Si O O O O O O O O Si O O O O Hf O Hf Hf O O Hf O O Hf O O O O O O O O O Hf O O O O Hf Hf O Hf Hf Hf O O Hf O Hf O O Hf Hf Hf O Hf O Hf Hf O Hf O O O O O O O O O O O O Hf O O Hf O O Hf Hf O O Ga Ce O O O O O Ce O O O O O Ce O O O Ce Ga O O Ce Ce", "tags": "00111101010010011110101010000111100000111001111110000100010111100000100121211221211121122222111212121221122221222221121211111112212111122221121211111111111111111111111", "positions_angstrom": [[3.792, 8.636, 7.55], [7.759, 6.128, 5.817], [9.592, 1.248, 9.358], [0.997, 8.808, 20.07], [10.461, 8.794, 8.838], [5.071, 0.245, 11.08], [2.529, 9.743, 5.621], [4.164, 5.098, 9.755], [0.84, 8.974, 7.424], [9.629, 7.375, 8.883], [9.82, 1.981, 7.953], [0.315, 0.647, 5.933], [0.961, 8.732, 10.124], [5.934, 2.507, 5.527], [5.158, 8.145, 8.291], [7.513, 5.791, 15.314], [8.855, 0.488, 12.302], [3.18, 1.201, 8.995], [10.243, 2.62, 13.019], [5.305, 6.587, 7.909], [8.68, 8.652, 16.033], [7.894, 6.068, 7.428], [6.558, 5.369, 12.528], [7.062, 10.428, 5.481], [6.238, 3.083, 9.564], [6.581, 5.103, 5.369], [7.075, 1.338, 7.679], [5.059, 8.904, 5.244], [7.426, 7.683, 5.408], [5.182, 8.292, 9.858], [3.634, 7.482, 11.827], [6.237, 0.381, 9.959], [7.69, 3.621, 10.151], [0.003, 4.905, 5.956], [1.467, 10.311, 6.706], [2.9, 5.617, 5.75], [6.392, 8.9, 7.549], [5.436, 4.038, 5.834], [5.375, 9.418, 12.032], [5.964, 5.433, 15.755], [5.873, 8.416, 16.962], [0.161, 3.307, 5.803], [8.515, 2.015, 5.63], [5.178, 4.709, 13.018], [6.367, 10.246, 18.596], [2.156, 9.082, 14.03], [5.292, 1.516, 12.034], [10.266, 1.306, 12.108], [6.083, 1.589, 8.884], [7.073, 1.446, 6.06], [10.377, 5.223, 7.555], [4.625, 1.343, 8.258], [3.629, 8.592, 5.914], [7.292, 4.265, 11.577], [6.535, 8.962, 5.91], [9.963, 1.967, 6.333], [4.356, 5.309, 8.174], [0.957, 0.288, 12.581], [9.2, 5.596, 5.235], [4.113, 1.307, 15.118], [3.574, 0.098, 10.313], [5.129, 7.873, 11.409], [9.492, 10.129, 9.03], [1.372, 5.433, 5.282], [4.016, 4.548, 5.163], [2.956, 5.472, 7.376], [5.168, 4.098, 7.45], [2.117, 0.875, 7.779], [0.2, 1.416, 10.521], [3.246, 7.139, 5.342], [9.157, 5.873, 8.408], [1.187, 4.447, 15.229], [4.799, 7.506, 23.713], [3.564, 5.105, 17.314], [1.302, 10.32, 23.668], [4.656, 6.781, 16.843], [0.692, 1.252, 15.38], [1.301, 3.7, 22.178], [4.802, 8.952, 22.191], [0.644, 9.854, 17.459], [6.553, 5.115, 21.697], [2.924, 8.371, 19.463], [7.583, 2.314, 14.587], [4.654, 2.811, 15.51], [4.8, 3.699, 22.18], [2.962, 10.315, 18.822], [10.634, 7.222, 17.681], [6.553, 10.365, 21.707], [1.3, 5.066, 23.653], [8.298, 10.319, 23.668], [8.303, 5.066, 23.653], [3.051, 5.114, 21.697], [1.446, 3.515, 20.142], [5.392, 0.307, 15.008], [6.543, 3.242, 16.186], [8.298, 2.262, 23.709], [0.802, 1.113, 19.42], [8.298, 7.506, 23.712], [3.087, 0.581, 16.129], [6.55, 6.362, 23.283], [6.759, 1.635, 19.126], [4.799, 2.26, 23.711], [1.301, 8.953, 22.194], [2.961, 4.602, 19.172], [10.075, 2.864, 19.371], [3.051, 2.585, 21.896], [10.051, 7.839, 21.902], [8.301, 8.953, 22.192], [10.049, 10.366, 21.712], [6.691, 5.021, 19.592], [6.55, 7.839, 21.9], [3.05, 10.366, 21.709], [10.05, 6.36, 23.283], [10.049, 1.118, 23.292], [3.05, 6.361, 23.283], [8.747, 1.17, 19.298], [10.262, 6.45, 19.479], [1.301, 2.262, 23.708], [9.927, 9.984, 19.202], [6.55, 1.114, 23.29], [2.004, 6.381, 19.525], [3.084, 1.392, 19.949], [2.838, 2.553, 18.296], [4.737, 4.296, 20.039], [10.428, 2.502, 17.37], [8.575, 9.068, 17.6], [7.704, 9.747, 15.264], [10.05, 2.587, 21.898], [4.805, 10.318, 23.665], [4.845, 8.534, 20.065], [4.802, 5.065, 23.654], [2.594, 4.28, 12.686], [6.805, 1.47, 17.012], [5.699, 6.481, 18.585], [1.535, 1.143, 17.388], [10.051, 5.114, 21.696], [6.549, 2.586, 21.897], [8.299, 3.701, 22.179], [3.051, 7.84, 21.901], [8.12, 6.495, 19.461], [6.735, 8.305, 19.041], [3.05, 1.116, 23.291], [10.198, 4.751, 18.719], [1.301, 7.506, 23.712], [1.802, 0.412, 14.251], [1.342, 8.018, 16.22], [6.527, 3.588, 18.143], [8.4, 8.968, 20.103], [4.988, 1.61, 20.028], [8.61, 4.789, 9.489], [7.607, 5.748, 13.696], [3.242, 4.679, 14.73], [8.424, 2.172, 10.074], [8.054, 7.151, 15.882], [3.378, 6.699, 15.167], [8.165, 3.562, 20.08], [3.139, 7.934, 17.546], [7.129, 0.636, 13.506], [3.232, 1.49, 13.766], [2.819, 2.513, 9.812], [6.266, 6.802, 11.768], [3.914, 3.625, 11.337], [6.362, 10.176, 16.644], [10.063, 8.597, 15.203], [8.268, 4.48, 15.913], [2.065, 8.935, 11.904], [10.083, 3.126, 15.196]]}, "run_times": ["melt and quench of 2 cells with the learned potential PET-MAD, 64 runs (167 atoms): 2,063 to 5,001 s each on 4 vCPUs (AMD EPYC, Intel Xeon).", "r²SCAN relaxation, 128 runs (167 atoms): 434 to 13,799 s each on 16 vCPUs (AMD EPYC, Intel Xeon).", "HSE06 single point, 4 runs (167 atoms): 563 to 1,136 s each on 16 vCPUs (AMD EPYC, Intel Xeon)."]}